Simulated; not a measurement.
{"formula": "C11H11AgN2O3S", "space_group": "P-1", "property": "band gap", "method": {"name": "HSE06, without phonons or spin–orbit coupling, but for the values that name the coupling", "program": "dft", "known_error": "In our tests on 80 compounds of Cu or Ag, HSE06 missed the measured gap by 0.35 eV on average, and was usually too narrow."}, "structure": {"cell": {"a": 7.074, "b": 7.975, "c": 11.399, "alpha": 82.15, "beta": 75.5, "gamma": 64.84}, "sites": [["Ag", "2i", 0.0227, 0.1187, 0.3788], ["C", "2i", 0.0065, 0.5998, 0.828], ["C", "2i", 0.0292, 0.5128, 0.2388], ["C", "2i", 0.1131, 0.1713, 0.0097], ["C", "2i", 0.1561, 0.2909, 0.0807], ["C", "2i", 0.2306, 0.516, 0.2163], ["C", "2i", 0.2985, 0.9768, 0.7027], ["C", "2i", 0.3565, 0.2962, 0.0591], ["C", "2i", 0.3412, 0.2356, 0.4445], ["C", "2i", 0.3945, 0.407, 0.1268], ["C", "2i", 0.4658, 0.7564, 0.5582], ["C", "2i", 0.4911, 0.9856, 0.6995], ["O", "2i", 0.1319, 0.6861, 0.4155], ["O", "2i", 0.2102, 0.8461, 0.2237], ["O", "2i", 0.4997, 0.5897, 0.2979], ["N", "2i", 0.2857, 0.8653, 0.6302], ["N", "2i", 0.3298, 0.1182, 0.3761], ["H", "2i", 0.0355, 0.7517, 1.0221], ["H", "2i", 0.1003, 0.4025, 0.6921], ["H", "2i", 0.2434, 0.1178, 0.9313], ["H", "2i", 0.1659, 0.5965, 0.8109], ["H", "2i", 0.1505, 0.0622, 0.7614], ["H", "2i", 0.0997, 0.0525, 0.0657], ["H", "2i", 0.1936, 0.3218, 0.5028], ["H", "2i", 0.4845, 0.2148, -0.0125], ["H", "2i", 0.4553, 0.6663, 0.4994], ["H", "2i", 0.4495, 0.5893, 0.8908], ["H", "2i", 0.5036, 0.0794, 0.7547], ["S", "2i", 0.2733, 0.6701, 0.2949]], "relaxed_in": "r²SCAN+rVV10", "starting_structure": "a measured one from the Crystallography Open Database"}, "values": {"band_gap_eV": 2.59, "gap_type": "direct", "valence_top_at": "Γ", "conduction_bottom_at": "Γ", "least_direct_gap_eV": 2.59, "band_gap_with_spin_orbit_eV": 2.58}, "ground_state": {"method": "r²SCAN+rVV10", "program": "dft", "energy_above_hull_meV_per_atom": 245, "band_gap_eV": 1.47, "magnetic_order": "none"}, "notes_on_the_results": {"notes": ["The gap with spin–orbit coupling is HSE06's, less the 0.01 eV that the coupling takes from the gap in r²SCAN on this structure.", "The remaining notes are on the crystal's structure and ground state.", "Its volume ends 7% smaller than in the measured structure from which it began. The calculation leaves out thermal and zero-point expansion."]}, "run_times": {"this_property": ["HSE06 single point with band energies (58 atoms, 24 k-points, bands at 4 k-points): 56 s on 32 vCPUs (AMD EPYC).", "r²SCAN single point, 2 runs (58 atoms): 10 s (24 k-points) and 23 s (80 k-points) on 16 vCPUs (AMD EPYC).", "r²SCAN single point with band energies, 2 runs (58 atoms, 24 k-points): 11 s (bands at 7 k-points) and 34 s (bands at 88 k-points) on 16 vCPUs (AMD EPYC).", "r²SCAN+SOC single point with band energies (58 atoms, 24 k-points, with a search for the band edges over many further k-points): 37 s on 16 vCPUs (AMD EPYC).", "Together these used 61 vCPU-minutes.", "Of these, the runs added for a study of the band edges with spin–orbit coupling (methods run: r²SCAN, r²SCAN+SOC) used 31 vCPU-minutes.", "A calculation may also rest on runs that weren't added for it."]}}